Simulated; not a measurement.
{"formula": "C5H7BrO2Pd", "space_group": "P-1", "property": "Bader charges", "method": {"name": "r²SCAN+rVV10, with Bader's analysis of the density", "program": "our DFT code", "known_error": "In our tests on over 100 crystals, our DFT code's and VASP's mean charges of an element differed by 0.01 e in the median, and by about 0.3 e at most, in perchlorates, where our DFT code's match a calculation with all the electrons."}, "notes": ["Sites are numbered by element in the order of the structure's list, and are given only where an element's atoms differ by 0.05 e or more.", "A Bader charge is not an oxidation state: in a salt it's usually smaller, and in an alloy it also counts how the atoms share the space.", "Our own script averages the atoms' charges, and gives any maximum of the density on a bond between two like atoms of a non-metal or metalloid to those atoms.", "The remaining notes are on the crystal's structure and ground state.", "In a crystal of molecules, the gap in r²SCAN+rVV10 was typically 35 to 45% narrower than by G₀W₀ in our tests."], "structure": {"cell": {"a": 4.87, "b": 6.051, "c": 12.05, "alpha": 84.97, "beta": 80.33, "gamma": 85.82}, "sites": [["Pd", "2i", 0.1592, 0.1031, 0.1075], ["H", "2i", 0.0692, 0.3951, 0.2728], ["H", "2i", 0.2183, 0.5144, 0.5571], ["H", "2i", 0.2594, 0.2866, 0.4684], ["H", "2i", 0.4187, 0.9422, 0.2669], ["H", "2i", 0.436, 0.271, 0.5857], ["H", "2i", 0.3676, 0.7477, 0.8753], ["H", "2i", 0.4077, 0.5073, 0.1032], ["C", "2i", 0.0121, 0.0245, 0.6415], ["C", "2i", 0.2309, 0.0517, 0.2769], ["C", "2i", 0.2396, 0.2803, 0.2404], ["C", "2i", 0.2466, 0.3351, 0.5541], ["C", "2i", 0.4295, 0.3411, 0.1433], ["O", "2i", 0.0048, 0.2465, 0.6255], ["O", "2i", 0.1999, 0.9028, 0.5967], ["Br", "2i", 0.1225, 0.2246, 0.9048]], "relaxed_in": "r²SCAN+rVV10", "starting_structure": "a measured one from the Crystallography Open Database"}, "values": {"mean_charges_e": {"Pd": 0.41, "H": 0.09, "C": 0.35, "O": -1.19, "Br": -0.43}, "charges_of_unlike_sites_e": {"H1": 0.12, "H2": 0.08, "H3": 0.06, "H4": 0.11, "H5": 0.06, "H6": 0.09, "H7": 0.09, "C1": 1.65, "C2": -0.1, "C3": -0.06, "C4": 0.41, "C5": -0.12, "O1": -1.15, "O2": -1.23}, "mean_basin_volumes_Å3": {"Pd": 20.3, "H": 5.9, "C": 9.0, "O": 15.9, "Br": 33.2}}, "ground_state": {"method": "r²SCAN+rVV10", "program": "our DFT code", "energy_above_hull_meV_per_atom": 204, "magnetic_order": "none"}, "run_times": {"this_property": ["Our DFT code, r²SCAN+rVV10 single point with Bader charges (32 atoms, 126 k-points): 21 s on 16 vCPUs (AMD EPYC)."]}}